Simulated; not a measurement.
{"material": "AlN with Mg on 12.5% of the cation sites and Hf on 12.5% of the cation sites, with the dopants confined to every second basal plane, stress-free", "series": ["AlN with 6 Mg on cation sites and 6 Hf on cation sites, in a cell of 48 formula units, stress-free: the dopants' arrangement changes", "AlN with n Mg on cation sites and n Hf on cation sites, in a cell of 48 formula units, with the dopants confined to every second basal plane, stress-free: the number n changes"], "method": "Plane-wave PAW DFT in our DFT code, with static nuclei, in a neutral periodic cell of 48 formula units, Al36Mg6Hf6N48. Structures were searched with the learned potential PET-MAD, which also proposed the steps, and relaxed on r²SCAN+rVV10's forces at the k-point (¼, ¼, ¼). Values in r²SCAN, PBEsol and LDA are each relaxed again in that functional, on its own lattice, and HSE06's are single points on the r²SCAN+rVV10 structures. Energies, gaps and charges are taken on four k-points that include Γ, after a search for lower electronic states, which also tries spin in the main method, and in the others if the gap is narrow. A gap is between the last filled and the first empty level there, a defect's included. The smooth cutoff is centred at 570 eV, or 510 eV in HSE06. The cell's size and c/a are free, and it keeps its hexagonal or cubic shape. Coordinations are Hoppe's effective ones, with their weighted bond lengths. The layered structure is the wurtzite's own cell, relaxed with each column's mean buckling held at zero, so it needn't be a minimum. Rock salt and zinc blende have a quasi-random arrangement of their own. Two cells' levels are lined up by the mean electrostatic potential at their N atoms. There is no vibrational, surface or interface energy.", "known_errors": ["The checks against measurements give mean differences, for r²SCAN+rVV10 unless another method is named. Our marks were set beforehand. A value's is in brackets, and changes between compositions or stresses have to be within 50% of their size, with 80% going the right way.", "The lattice constant a, against AlScN and GaScN films: 0.8% off on 13 values (mark 1%); the changes are 31% off; 9 of 9 go the right way. This met our marks.", "The ratio c/a, against AlScN, AlBN, GaScN and ZnMgO films: 0.9% off on 20 values (mark 1.5%); the changes are 33% off; 12 of 12 go the right way. This met our marks.", "The HSE06 gap, against AlScN, AlBN, AlYN and ZnMgO films: 12% off on 13 values (mark 10%); the changes are 39% off; 7 of 8 go the right way. This missed our marks.", "The dopant's share past which rock salt is lower than wurtzite, against where it first appears in films: 33% off on 4 values (mark 25%). This missed our marks. It's 49% against 35 to 40% in AlScN, 37% against 58% in ZnMgO, and 19% against 30% in AlCrN.", "Other dopants weren't checked, nor the effects of vacancies or strain.", "VASP's r²SCAN+rVV10 differs by 1% on 7 energies (of 339 meV per formula unit on average).", "In undoped crystals, on 33 energies (of 350 meV per formula unit on average), the differences from the RPA are 3% for r²SCAN+rVV10, 5% for r²SCAN, 9% for PBEsol, 6% for LDA and 4% for HSE06.", "A doped cell's stress-free phases are searched twice, the second time harder. So a lower form may remain.", "Another quasi-random arrangement of the dopants changed 36 energies between phases by 5% on average, and 27 meV per formula unit at most."], "energy_over_the_wurtzite_phase_meV_per_formula_unit": {"layered hexagonal (held flat)": {"r²SCAN+rVV10": 138.9, "r²SCAN": 149.3, "PBEsol": 107.2, "LDA": 102.5, "HSE06": 136.5, "methods_agree_on_the_sign": "yes"}, "rock salt": {"r²SCAN+rVV10": 139.0, "r²SCAN": 183.2, "PBEsol": 63.9, "LDA": 47.0, "HSE06": 139.3, "methods_agree_on_the_sign": "yes"}, "zinc blende": {"r²SCAN+rVV10": 37.5, "r²SCAN": 37.3, "PBEsol": 34.1, "LDA": 35.4, "HSE06": 41.8, "methods_agree_on_the_sign": "yes"}}, "lowest_of_these": {"r²SCAN+rVV10": "wurtzite", "r²SCAN": "wurtzite", "PBEsol": "wurtzite", "LDA": "wurtzite", "HSE06": "wurtzite"}, "changes": {"from": "AlN with Mg on 12.5% of the cation sites and Hf on 12.5% of the cation sites, stress-free", "the wurtzite phase's own energy, in meV per formula unit": {"r²SCAN+rVV10": 14.8, "r²SCAN": 14.5, "PBEsol": 13.7, "LDA": 13.6, "HSE06": 15.7, "methods_agree_on_the_sign": "yes"}, "the layered hexagonal (held flat) phase's energy over the wurtzite phase's, in meV per formula unit": {"r²SCAN+rVV10": 28.3, "r²SCAN": 28.5, "PBEsol": 26.2, "LDA": 27.9, "HSE06": 26.5, "methods_agree_on_the_sign": "yes"}, "the rock salt phase's energy over the wurtzite phase's, in meV per formula unit": {"r²SCAN+rVV10": -14.7, "r²SCAN": -14.5, "PBEsol": -13.7, "LDA": -13.6, "HSE06": -15.7, "methods_agree_on_the_sign": "yes"}, "the zinc blende phase's energy over the wurtzite phase's, in meV per formula unit": {"r²SCAN+rVV10": -14.7, "r²SCAN": -14.4, "PBEsol": -13.7, "LDA": -13.7, "HSE06": -15.7, "methods_agree_on_the_sign": "yes"}, "the wurtzite phase's gap, in eV": {"r²SCAN+rVV10": 0.4, "r²SCAN": 0.4, "PBEsol": 0.36, "LDA": 0.39, "HSE06": 0.39, "methods_agree_on_the_sign": "yes"}, "the wurtzite phase's last filled and first empty levels, in eV": {"HSE06": [-0.06, 0.33]}}, "phases": {"wurtzite": {"search": "PET-MAD relaxed 51 starts, of which 51 kept this phase, and r²SCAN+rVV10 refined 2.", "r²SCAN+rVV10": {"a_A": 3.194, "c_A": 5.058, "c_over_a": 1.584, "mean_u": 0.3845, "least_and_most_buckling_of_a_column_A": [0.4, 0.65], "volume_per_cation_site_A3": 22.34, "by_element": {"Al": {"coordination": 3.9, "bond_A": 1.904, "bader_charge_e": 2.49}, "Mg": {"coordination": 3.9, "bond_A": 2.025, "bader_charge_e": 1.69}, "Hf": {"coordination": 3.9, "bond_A": 2.028, "bader_charge_e": 2.32}, "N": {"coordination": 3.9, "bond_A": 1.929, "bader_charge_e": -2.37}}}, "r²SCAN": {"a_A": 3.198, "c_A": 5.067}, "PBEsol": {"a_A": 3.202, "c_A": 5.062}, "LDA": {"a_A": 3.176, "c_A": 5.019}, "gap_eV": {"r²SCAN+rVV10": 2.89, "r²SCAN": 2.91, "PBEsol": 2.47, "LDA": 2.46, "HSE06": 3.68}}, "layered hexagonal (held flat)": {"r²SCAN+rVV10": {"a_A": 3.385, "c_A": 4.251, "c_over_a": 1.256, "mean_u": 0.5, "least_and_most_buckling_of_a_column_A": [0.0, 0.0], "volume_per_cation_site_A3": 21.09, "by_element": {"Al": {"coordination": 4.5, "bond_A": 1.97, "bader_charge_e": 2.51}, "Mg": {"coordination": 4.7, "bond_A": 2.051, "bader_charge_e": 1.71}, "Hf": {"coordination": 4.9, "bond_A": 2.063, "bader_charge_e": 2.36}, "N": {"coordination": 4.6, "bond_A": 1.992, "bader_charge_e": -2.39}}}, "r²SCAN": {"a_A": 3.389, "c_A": 4.257}, "PBEsol": {"a_A": 3.395, "c_A": 4.252}, "LDA": {"a_A": 3.368, "c_A": 4.213}, "gap_eV": {"r²SCAN+rVV10": 1.93, "r²SCAN": 1.96, "PBEsol": 1.52, "LDA": 1.45, "HSE06": 2.7}, "last_filled_and_first_empty_levels'_shifts_from_the_wurtzite_phase_eV": {"HSE06": [0.46, -0.52]}}, "rock salt": {"search": "PET-MAD relaxed 51 starts, of which 51 kept this phase, and r²SCAN+rVV10 refined 2.", "r²SCAN+rVV10": {"a_A": 4.157, "volume_per_cation_site_A3": 17.96, "by_element": {"Al": {"coordination": 5.8, "bond_A": 2.047, "bader_charge_e": 2.53}, "Hf": {"coordination": 5.9, "bond_A": 2.138, "bader_charge_e": 2.4}, "Mg": {"coordination": 5.9, "bond_A": 2.138, "bader_charge_e": 1.71}, "N": {"coordination": 5.8, "bond_A": 2.068, "bader_charge_e": -2.41}}}, "r²SCAN": {"a_A": 4.163}, "PBEsol": {"a_A": 4.164}, "LDA": {"a_A": 4.129}, "gap_eV": {"r²SCAN+rVV10": 2.39, "r²SCAN": 2.42, "PBEsol": 1.89, "LDA": 1.83, "HSE06": 3.11}, "last_filled_and_first_empty_levels'_shifts_from_the_wurtzite_phase_eV": {"HSE06": [0.08, -0.49]}}, "zinc blende": {"search": "PET-MAD relaxed 51 starts, of which 51 kept this phase, and r²SCAN+rVV10 refined 2.", "r²SCAN+rVV10": {"a_A": 4.476, "volume_per_cation_site_A3": 22.42, "by_element": {"Al": {"coordination": 4.0, "bond_A": 1.902, "bader_charge_e": 2.49}, "Hf": {"coordination": 4.0, "bond_A": 2.031, "bader_charge_e": 2.29}, "Mg": {"coordination": 4.0, "bond_A": 2.056, "bader_charge_e": 1.69}, "N": {"coordination": 3.9, "bond_A": 1.929, "bader_charge_e": -2.36}}}, "r²SCAN": {"a_A": 4.482}, "PBEsol": {"a_A": 4.485}, "LDA": {"a_A": 4.448}, "gap_eV": {"r²SCAN+rVV10": 2.58, "r²SCAN": 2.61, "PBEsol": 2.12, "LDA": 2.13, "HSE06": 3.29}, "last_filled_and_first_empty_levels'_shifts_from_the_wurtzite_phase_eV": {"HSE06": [-0.28, -0.67]}}}, "r²SCAN+rVV10_structure_of_the_wurtzite_phase": {"cell_A": [[9.582, 0.0, 0.0], [0.0, 11.064, 0.0], [0.0, 0.0, 10.116]], "fractional_positions": {"Al": "0.9891 0.0079 0.9984; 0.1597 0.2537 0.9973; 0.9970 0.1677 0.2471; 0.1575 0.4125 0.2485; 0.9928 0.0065 0.5007; 0.1586 0.2458 0.5001; 0.9979 0.1686 0.7513; 0.1607 0.4127 0.7543; 0.9907 0.6602 0.2547; 0.1614 0.9257 0.2537; 0.9899 0.4919 0.5010; 0.9931 0.6614 0.7487; 0.1632 0.9262 0.7489; 0.3341 0.1770 0.2554; 0.5080 0.4116 0.2474; 0.5068 0.2472 0.4994; 0.3323 0.1746 0.7469; 0.5058 0.4158 0.7553; 0.3328 0.6624 0.2502; 0.5056 0.9243 0.2563; 0.3324 0.6619 0.7530; 0.5048 0.9237 0.7484; 0.8295 0.2498 0.9954; 0.6673 0.1664 0.2510; 0.8338 0.4132 0.2487; 0.6742 0.0050 0.5002; 0.8334 0.2485 0.4993; 0.6697 0.1684 0.7514; 0.8323 0.4120 0.7523; 0.6705 0.4919 0.9957; 0.6767 0.6604 0.2515; 0.8325 0.9165 0.2530; 0.6768 0.4924 0.5018; 0.8336 0.7513 0.5004; 0.6757 0.6596 0.7504; 0.8352 0.9186 0.7518", "Mg": "0.9952 0.4925 0.9988; 0.5074 0.2563 0.9964; 0.3333 0.0139 0.5033; 0.3309 0.4875 0.0040; 0.6800 0.0060 0.0005; 0.8360 0.7525 0.0000", "Hf": "0.1565 0.7514 0.0007; 0.1578 0.7555 0.4973; 0.3354 0.0101 0.9931; 0.5090 0.7448 0.9995; 0.3329 0.4844 0.4869; 0.5099 0.7521 0.4995", "N": "0.9979 0.0011 0.1898; 0.1642 0.2487 0.1897; 0.9959 0.1661 0.4374; 0.1472 0.4077 0.4392; 0.9999 0.0031 0.6876; 0.1630 0.2495 0.6871; 0.9985 0.1688 0.9405; 0.1630 0.4067 0.9342; 0.9974 0.4995 0.2039; 0.1640 0.7500 0.2113; 0.9885 0.6581 0.4447; 0.1540 0.9274 0.4385; 0.9975 0.4981 0.6884; 0.1671 0.7530 0.7008; 0.0007 0.6628 0.9293; 0.1546 0.9274 0.9373; 0.3335 0.0027 0.2019; 0.5020 0.2485 0.2023; 0.3319 0.1883 0.4414; 0.5198 0.4106 0.4386; 0.3343 0.0028 0.7106; 0.5011 0.2517 0.6885; 0.3227 0.1784 0.9330; 0.5090 0.4273 0.9349; 0.3326 0.4959 0.2211; 0.5018 0.7488 0.2091; 0.3333 0.6662 0.4389; 0.5106 0.9240 0.4425; 0.3318 0.4997 0.6908; 0.5017 0.7486 0.7031; 0.3303 0.6667 0.9380; 0.5062 0.9157 0.9341; 0.6688 0.9999 0.2051; 0.8326 0.2492 0.1899; 0.6707 0.1664 0.4427; 0.8324 0.4107 0.4392; 0.6690 0.0003 0.6880; 0.8355 0.2495 0.6864; 0.6765 0.1711 0.9312; 0.8242 0.4086 0.9355; 0.6691 0.4991 0.1899; 0.8341 0.7502 0.2056; 0.6796 0.6570 0.4407; 0.8351 0.9156 0.4446; 0.6695 0.4986 0.6868; 0.8329 0.7501 0.6878; 0.6732 0.6542 0.9337; 0.8465 0.9198 0.9322"}}, "run_times": ["one phase's search with PET-MAD, and its r²SCAN+rVV10 relaxations in our DFT code, 2 runs (96 atoms): 175 to 195 s each on 8 vCPUs (Intel Xeon).", "one phase's search with PET-MAD, and its r²SCAN+rVV10 relaxations in our DFT code, 4 runs (96 atoms): 171 to 260 s each on 4 vCPUs (AMD EPYC).", "one route's r²SCAN+rVV10 relaxations and elastic bands in our DFT code, with starts and steps from PET-MAD (96 atoms): 666 s on 8 vCPUs (AMD EPYC 9755).", "r²SCAN+rVV10 single points in our DFT code, with a search for lower electronic states and Bader charges (96 atoms): 801 s on 8 vCPUs (AMD EPYC 9755).", "the phases, bands and saddle relaxed again in r²SCAN, in our DFT code, with steps from PET-MAD (96 atoms): 569 s on 8 vCPUs (AMD EPYC 9755).", "r²SCAN single points in our DFT code, with a search for lower electronic states (96 atoms): 344 s on 8 vCPUs (AMD EPYC 9755).", "the phases, bands and saddle relaxed again in PBEsol, in our DFT code, with steps from PET-MAD (96 atoms): 341 s on 8 vCPUs (AMD EPYC 9755).", "PBEsol single points in our DFT code, with a search for lower electronic states (96 atoms): 103 s on 8 vCPUs (AMD EPYC 9755).", "the phases, bands and saddle relaxed again in LDA, in our DFT code, with steps from PET-MAD (96 atoms): 398 s on 8 vCPUs (AMD EPYC 9755).", "LDA single points in our DFT code, with a search for lower electronic states (96 atoms): 63 s on 8 vCPUs (AMD EPYC 9755).", "HSE06 single points in our DFT code, with a search for lower electronic states (96 atoms): 37 s on one H100."]}